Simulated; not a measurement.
{"material": "amorphous La₁O₀.₉₁N₀.₃₉ on InSb", "family": "amorphous insulators on silicon, germanium and other cubic channels", "design": {"channel": "InSb", "host": "La", "guest": "La", "share": 0.1, "nitrogen": 0.3}, "what": "one periodic stack of amorphous La₁O₀.₉₁N₀.₃₉ and InSb(001), with two interfaces", "formula": "In48La71N31O72Sb40", "method": "A stack is periodic, with two abrupt interfaces on InSb(001), and has no native oxide, interlayer, hydrogen or fixed charge. Both of the channel's faces end in In. The insulator has just enough extra anions to take the electrons of the faces' cut bonds. The insulator was melted and quenched between the faces by the learned potential PET-MAD, with every mass set to 25 u, under restraints that keep the channel whole, its back bonds free of anions, the anions apart and the film unpolarised. Then r²SCAN relaxed it for up to about eight steps at one k-point, with the channel's inner planes held, and lined up the two sides by the potentials at their atoms. The insulator's edges are medians over 6 cells of the glass alone, which PET-MAD quenched and r²SCAN relaxed. They are from PBE0 with 1/ε∞ of exact exchange, in one snapshot of PET-MAD's zero-point and 300 K vibrations. The channel's edges are HSE06's at r²SCAN's lattice, with the valence edge raised as spin–orbit coupling raises r²SCAN's. The code is our DFT code, but for the channel's lattice and spin–orbit shift and the glass's ε∞, which are VASP's.", "check_against_measurements": {"summary": "This method failed its check, against internal photoemission from one group on 12 channels and photoemission from seven groups on silicon. Between channels, a change in the insulator's conduction edge over the channel's valence edge was 0.68 eV off (root mean square), where 0.5 was allowed and predicting no change gives 0.70. A change of insulator was 0.69 eV off for electrons, against 0.64, and 0.87 for holes, against 0.92. Without silica, both were about twice as far off as predicting no change. Against internal photoemission, the conduction edges of insulators other than silica lay 0.5 eV too low on silicon, on average, and 0.5 eV too high on germanium. Barriers for holes were 0.7 eV too high on average, and Al₂O₃'s and HfO₂'s on silicon 0.9 to 2.3 eV too high. Nine of the alloy channels weren't compared, SiGe among them. The channel's gap, which the barrier for electrons subtracts, is unchecked, as are the density, the permittivity and the bonds.", "properties": {}}, "caveats": ["The potential feels no long-range field, and it sets where the ions near the interface end up, and so the interface's dipole. Melting eight pairs again in r²SCAN moved their mean barriers by up to 0.7 eV, and the standard errors leave that out.", "A stack has a gap if r²SCAN gives it over 0.3 eV at its one k-point. The others are averaged in, and the mean is unsound if they are the majority.", "By our own rule, a cell is partly crystallised if its cations' strongest Bragg peak is over half a perfect crystal's. Glassy ones have 0.15 to 0.4 of it, and some lie between.", "The hybrid's gaps of these glasses can miss those of real films by about 2 eV either way. Silica's is 9.9 eV against a measured 8.9 (Afanas'ev and Stesmans, 2000)."], "caution": "Some of these results are doubtful; see the notes after them.", "this_stack": {"electron_barrier_ev": 2.071, "hole_barrier_ev": 0.712, "r2scan_gap_at_one_k_point_ev": 0.784}, "mean_of_all_stacks": {"electron_barrier_ev": 2.077, "hole_barrier_ev": 0.706, "percent_with_a_gap": 60.0}, "partly_crystallised": false, "strongest_bragg_peak_of_the_cations": 0.335, "mean_atom_of_the_channel_faces": {"bonds_to_insulator_anions": 1.875, "bonds_to_insulator_cations": 0.062, "bonds_along_the_face": 0.0, "share_with_under_four_bonds": 0.188}, "largest_force_left_ev_angstrom": 0.052, "quench_ps": 13.8, "structure_from_learned_potential": {"lattice_angstrom": [[13.113, 0.0, 0.0], [0.0, 13.113, 0.0], [0.0, 0.0, 37.634]], "sites_fractional": [["In", 0.9532, 0.9553, 0.4209], ["In", 0.2797, 0.2625, 0.4367], ["In", 0.9744, 0.5424, 0.4474], ["In", 0.1767, 0.7354, 0.4475], ["In", 0.5636, 0.9999, 0.4326], ["In", 0.7031, 0.2119, 0.4384], ["In", 0.4612, 0.4807, 0.4375], ["In", 0.7783, 0.7681, 0.4371], ["Sb", 0.1174, 0.3806, 0.4041], ["Sb", 0.3936, 0.1163, 0.3948], ["Sb", 0.1292, 0.8732, 0.3916], ["Sb", 0.3466, 0.6293, 0.3988], ["Sb", 0.6135, 0.3716, 0.3955], ["Sb", 0.8653, 0.1321, 0.3932], ["Sb", 0.6344, 0.8512, 0.3883], ["Sb", 0.8691, 0.623, 0.3898], ["In", 0.0061, 0.256, 0.3519], ["In", 0.2573, 0.0066, 0.3481], ["In", 0.0007, 0.7485, 0.3474], ["In", 0.2395, 0.4921, 0.3518], ["In", 0.4992, 0.2496, 0.3474], ["In", 0.7506, 0.9992, 0.3481], ["In", 0.4841, 0.7344, 0.3494], ["In", 0.7427, 0.4918, 0.3482], ["Sb", 0.125, 0.125, 0.3049], ["Sb", 0.375, 0.375, 0.3049], ["Sb", 0.125, 0.625, 0.3049], ["Sb", 0.375, 0.875, 0.3049], ["Sb", 0.625, 0.125, 0.3049], ["Sb", 0.875, 0.375, 0.3049], ["Sb", 0.625, 0.625, 0.3049], ["Sb", 0.875, 0.875, 0.3049], ["In", 0.0, 0.0, 0.2613], ["In", 0.25, 0.25, 0.2613], ["In", 0.0, 0.5, 0.2613], ["In", 0.25, 0.75, 0.2613], ["In", 0.5, 0.0, 0.2613], ["In", 0.75, 0.25, 0.2613], ["In", 0.5, 0.5, 0.2613], ["In", 0.75, 0.75, 0.2613], ["Sb", 0.125, 0.375, 0.2178], ["Sb", 0.375, 0.125, 0.2178], ["Sb", 0.125, 0.875, 0.2178], ["Sb", 0.375, 0.625, 0.2178], ["Sb", 0.625, 0.375, 0.2178], ["Sb", 0.875, 0.125, 0.2178], ["Sb", 0.625, 0.875, 0.2178], ["Sb", 0.875, 0.625, 0.2178], ["In", 0.0, 0.25, 0.1742], ["In", 0.25, 0.0, 0.1742], ["In", 0.0, 0.75, 0.1742], ["In", 0.25, 0.5, 0.1742], ["In", 0.5, 0.25, 0.1742], ["In", 0.75, 0.0, 0.1742], ["In", 0.5, 0.75, 0.1742], ["In", 0.75, 0.5, 0.1742], ["Sb", 0.125, 0.125, 0.1307], ["Sb", 0.375, 0.375, 0.1307], ["Sb", 0.125, 0.625, 0.1307], ["Sb", 0.375, 0.875, 0.1307], ["Sb", 0.625, 0.125, 0.1307], ["Sb", 0.875, 0.375, 0.1307], ["Sb", 0.625, 0.625, 0.1307], ["Sb", 0.875, 0.875, 0.1307], ["In", 0.0101, 0.9918, 0.0886], ["In", 0.2551, 0.2503, 0.0865], ["In", 0.001, 0.496, 0.0863], ["In", 0.2512, 0.7509, 0.0875], ["In", 0.5029, 0.001, 0.0871], ["In", 0.7506, 0.2548, 0.0851], ["In", 0.4947, 0.5069, 0.0845], ["In", 0.7537, 0.7447, 0.0868], ["Sb", 0.1407, 0.3864, 0.0389], ["Sb", 0.3854, 0.1308, 0.0421], ["Sb", 0.1444, 0.8861, 0.0429], ["Sb", 0.3786, 0.6496, 0.0382], ["Sb", 0.6288, 0.3942, 0.037], ["Sb", 0.9125, 0.1413, 0.0461], ["Sb", 0.6444, 0.8875, 0.042], ["Sb", 0.8781, 0.623, 0.0413], ["In", 0.081, 0.213, 0.9977], ["In", 0.2708, 0.0097, 0.9938], ["In", 0.0275, 0.7432, 0.0052], ["In", 0.2138, 0.5574, 0.9966], ["In", 0.534, 0.2291, 0.0003], ["In", 0.8273, 0.9744, 0.0101], ["In", 0.4751, 0.8299, 0.9996], ["In", 0.7378, 0.5366, 0.9899], ["N", 0.107, 0.4915, 0.696], ["La", 0.4154, 0.9499, 0.9002], ["O", 0.5073, 0.753, 0.9509], ["La", 0.6104, 0.8855, 0.712], ["O", 0.6105, 0.1711, 0.8258], ["N", 0.4124, 0.3841, 0.7895], ["N", 0.6174, 0.1861, 0.9572], ["N", 0.8216, 0.0519, 0.9596], ["La", 0.8222, 0.0235, 0.5007], ["O", 0.8174, 0.3057, 0.5673], ["O", 0.3266, 0.1243, 0.6372], ["La", 0.3684, 0.317, 0.524], ["La", 0.3981, 0.0784, 0.6948], ["O", 0.9208, 0.8564, 0.9844], ["N", 0.0738, 0.7954, 0.5603], ["O", 0.3886, 0.3575, 0.4619], ["O", 0.1547, 0.6885, 0.6446], ["La", 0.4386, 0.7385, 0.4802], ["O", 0.0486, 0.0925, 0.8948], ["La", 0.4548, 0.7989, 0.6302], ["O", 0.4767, 0.9195, 0.4722], ["N", 0.0704, 0.6478, 0.474], ["La", 0.909, 0.2983, 0.5117], ["La", 0.2665, 0.5868, 0.675], ["O", 0.9541, 0.4406, 0.6084], ["La", 0.3351, 0.8285, 0.7342], ["O", 0.7668, 0.904, 0.6253], ["La", 0.1218, 0.2747, 0.8007], ["N", 0.9692, 0.2971, 0.8311], ["O", 0.9899, 0.2782, 0.9564], ["La", 0.7919, 0.4983, 0.778], ["N", 0.2168, 0.308, 0.8655], ["La", 0.5537, 0.6115, 0.7127], ["La", 0.1225, 0.5023, 0.5116], ["La", 0.3632, 0.2504, 0.832], ["N", 0.1619, 0.1041, 0.9673], ["La", 0.0344, 0.6638, 0.6009], ["La", 0.2504, 0.8224, 0.5468], ["N", 0.3153, 0.8699, 0.606], ["O", 0.3877, 0.5233, 0.7219], ["O", 0.8753, 0.6711, 0.5702], ["O", 0.8657, 0.8999, 0.538], ["La", 0.6736, 0.2685, 0.6775], ["La", 0.14, 0.115, 0.6293], ["N", 0.7171, 0.4243, 0.8299], ["La", 0.3129, 0.4686, 0.8929], ["O", 0.7713, 0.6728, 0.4818], ["O", 0.5202, 0.9598, 0.6655], ["O", 0.9441, 0.565, 0.8056], ["La", 0.7908, 0.2393, 0.962], ["La", 0.6003, 0.6836, 0.9039], ["O", 0.462, 0.3441, 0.8713], ["O", 0.7378, 0.6327, 0.9459], ["O", 0.482, 0.1829, 0.5458], ["La", 0.3089, 0.9874, 0.4692], ["O", 0.8851, 0.6631, 0.6546], ["La", 0.6332, 0.2819, 0.5619], ["N", 0.3375, 0.0844, 0.869], ["O", 0.8949, 0.5487, 0.7255], ["N", 0.8741, 0.8814, 0.4608], ["N", 0.5872, 0.2839, 0.6245], ["O", 0.6915, 0.093, 0.5546], ["O", 0.6868, 0.6365, 0.7526], ["O", 0.349, 0.2716, 0.6916], ["O", 0.2693, 0.8526, 0.7955], ["La", 0.9193, 0.7457, 0.5125], ["O", 0.1694, 0.028, 0.5721], ["O", 0.5601, 0.1929, 0.7203], ["O", 0.6452, 0.7263, 0.6767], ["N", 0.8509, 0.9141, 0.8346], ["La", 0.1932, 0.8595, 0.6525], ["N", 0.6486, 0.0873, 0.4689], ["O", 0.708, 0.8535, 0.9151], ["La", 0.1723, 0.3272, 0.6976], ["O", 0.2637, 0.2506, 0.5753], ["O", 0.9685, 0.1181, 0.5104], ["O", 0.2698, 0.8021, 0.8983], ["O", 0.7851, 0.1214, 0.7685], ["O", 0.3416, 0.7616, 0.6774], ["La", 0.7583, 0.7239, 0.6181], ["O", 0.8078, 0.335, 0.7621], ["La", 0.5929, 0.2113, 0.8907], ["La", 0.894, 0.2518, 0.6186], ["O", 0.616, 0.5122, 0.8919], ["La", 0.3604, 0.0362, 0.5845], ["La", 0.5757, 0.758, 0.7996], ["O", 0.4298, 0.6117, 0.6308], ["O", 0.2701, 0.4333, 0.6294], ["O", 0.4531, 0.9929, 0.7505], ["O", 0.0835, 0.3363, 0.5313], ["La", 0.4617, 0.3495, 0.7299], ["La", 0.8997, 0.2226, 0.7284], ["La", 0.9628, 0.2546, 0.8908], ["La", 0.5586, 0.5601, 0.5411], ["N", 0.3771, 0.9174, 0.9673], ["O", 0.1486, 0.4513, 0.7874], ["O", 0.2903, 0.5272, 0.9485], ["La", 0.1215, 0.3703, 0.595], ["N", 0.25, 0.9707, 0.7048], ["La", 0.6083, 0.0948, 0.7716], ["O", 0.7859, 0.1266, 0.6508], ["La", 0.6566, 0.0305, 0.613], ["La", 0.6457, 0.9958, 0.9513], ["N", 0.4673, 0.8645, 0.8436], ["N", 0.0392, 0.9681, 0.6372], ["La", 0.2142, 0.1618, 0.9039], ["N", 0.2016, 0.585, 0.8624], ["La", 0.0991, 0.7135, 0.8978], ["O", 0.045, 0.964, 0.789], ["La", 0.5463, 0.4712, 0.8372], ["La", 0.7345, 0.4888, 0.4721], ["La", 0.8227, 0.7092, 0.7153], ["O", 0.4174, 0.6303, 0.8924], ["La", 0.0022, 0.0028, 0.9499], ["O", 0.9242, 0.6612, 0.8884], ["N", 0.6826, 0.4442, 0.5271], ["La", 0.1358, 0.1616, 0.532], ["O", 0.2595, 0.1764, 0.4845], ["La", 0.5614, 0.4849, 0.6288], ["N", 0.4647, 0.4288, 0.5738], ["N", 0.9163, 0.4816, 0.4974], ["O", 0.8224, 0.4297, 0.9597], ["La", 0.1277, 0.0592, 0.7438], ["La", 0.386, 0.2929, 0.623], ["O", 0.2878, 0.4703, 0.5264], ["La", 0.5473, 0.0342, 0.523], ["O", 0.137, 0.5441, 0.5718], ["La", 0.8479, 0.7698, 0.9323], ["O", 0.3407, 0.9825, 0.5264], ["O", 0.0316, 0.1887, 0.5868], ["N", 0.6747, 0.5753, 0.5947], ["O", 0.9782, 0.4365, 0.9008], ["La", 0.3252, 0.5519, 0.5797], ["La", 0.8679, 0.724, 0.8322], ["La", 0.0998, 0.7972, 0.7838], ["O", 0.0753, 0.2752, 0.6501], ["La", 0.0584, 0.5631, 0.7501], ["N", 0.2775, 0.8144, 0.4808], ["O", 0.6633, 0.9202, 0.7762], ["La", 0.0102, 0.9588, 0.853], ["O", 0.5918, 0.4353, 0.6928], ["La", 0.3428, 0.7057, 0.9428], ["La", 0.9925, 0.4598, 0.959], ["N", 0.778, 0.2725, 0.8971], ["N", 0.6897, 0.7309, 0.8459], ["O", 0.8483, 0.3292, 0.6752], ["O", 0.9532, 0.0475, 0.7217], ["O", 0.0561, 0.7867, 0.841], ["O", 0.7856, 0.3071, 0.4705], ["N", 0.0938, 0.6394, 0.9673], ["La", 0.0553, 0.484, 0.8454], ["La", 0.6769, 0.923, 0.8569], ["O", 0.5253, 0.9547, 0.582], ["O", 0.79, 0.8855, 0.7118], ["O", 0.001, 0.8702, 0.9108], ["N", 0.0759, 0.2338, 0.7401], ["O", 0.2035, 0.679, 0.7468], ["La", 0.778, 0.4623, 0.8919], ["La", 0.822, 0.4984, 0.564], ["La", 0.3584, 0.9946, 0.8097], ["La", 0.8556, 0.9522, 0.7697], ["La", 0.3363, 0.7271, 0.8466], ["La", 0.7848, 0.2588, 0.8189], ["O", 0.2464, 0.1335, 0.7903], ["O", 0.4501, 0.6223, 0.8087], ["O", 0.9295, 0.7668, 0.7631], ["O", 0.4029, 0.6957, 0.539], ["La", 0.0011, 0.9509, 0.5746], ["O", 0.5032, 0.766, 0.7379], ["La", 0.317, 0.5301, 0.7804], ["N", 0.5823, 0.0323, 0.8976], ["La", 0.8834, 0.9796, 0.6687], ["La", 0.9396, 0.4851, 0.6694], ["O", 0.5321, 0.5718, 0.4771]]}, "structure_after_r2scan": {"lattice_angstrom": [[13.113, 0.0, 0.0], [0.0, 13.113, 0.0], [0.0, 0.0, 37.634]], "sites_fractional": [["In", 0.9451, 0.9574, 0.4205], ["In", 0.2678, 0.261, 0.4358], ["In", 0.9576, 0.5462, 0.4465], ["In", 0.1604, 0.7384, 0.4491], ["In", 0.5435, 0.9993, 0.4293], ["In", 0.6907, 0.2103, 0.4357], ["In", 0.449, 0.4791, 0.4379], ["In", 0.7703, 0.7669, 0.4352], ["Sb", 0.1125, 0.3812, 0.4018], ["Sb", 0.381, 0.1174, 0.3929], ["Sb", 0.1196, 0.8727, 0.3908], ["Sb", 0.3412, 0.6294, 0.3982], ["Sb", 0.6026, 0.3724, 0.3943], ["Sb", 0.8596, 0.1337, 0.3918], ["Sb", 0.6285, 0.8543, 0.3866], ["Sb", 0.8616, 0.6238, 0.3873], ["In", 0.0038, 0.2536, 0.3515], ["In", 0.2506, 0.0006, 0.3481], ["In", 0.997, 0.7452, 0.3469], ["In", 0.239, 0.4907, 0.3516], ["In", 0.4944, 0.2462, 0.3471], ["In", 0.7487, 0.9978, 0.3476], ["In", 0.4821, 0.7322, 0.3499], ["In", 0.7373, 0.4872, 0.3483], ["Sb", 0.125, 0.125, 0.3049], ["Sb", 0.375, 0.375, 0.3049], ["Sb", 0.125, 0.625, 0.3049], ["Sb", 0.375, 0.875, 0.3049], ["Sb", 0.625, 0.125, 0.3049], ["Sb", 0.875, 0.375, 0.3049], ["Sb", 0.625, 0.625, 0.3049], ["Sb", 0.875, 0.875, 0.3049], ["In", 0.0, 0.0, 0.2613], ["In", 0.25, 0.25, 0.2613], ["In", 0.0, 0.5, 0.2613], ["In", 0.25, 0.75, 0.2613], ["In", 0.5, 0.0, 0.2613], ["In", 0.75, 0.25, 0.2613], ["In", 0.5, 0.5, 0.2613], ["In", 0.75, 0.75, 0.2613], ["Sb", 0.125, 0.375, 0.2178], ["Sb", 0.375, 0.125, 0.2178], ["Sb", 0.125, 0.875, 0.2178], ["Sb", 0.375, 0.625, 0.2178], ["Sb", 0.625, 0.375, 0.2178], ["Sb", 0.875, 0.125, 0.2178], ["Sb", 0.625, 0.875, 0.2178], ["Sb", 0.875, 0.625, 0.2178], ["In", 0.0, 0.25, 0.1742], ["In", 0.25, 0.0, 0.1742], ["In", 0.0, 0.75, 0.1742], ["In", 0.25, 0.5, 0.1742], ["In", 0.5, 0.25, 0.1742], ["In", 0.75, 0.0, 0.1742], ["In", 0.5, 0.75, 0.1742], ["In", 0.75, 0.5, 0.1742], ["Sb", 0.125, 0.125, 0.1307], ["Sb", 0.375, 0.375, 0.1307], ["Sb", 0.125, 0.625, 0.1307], ["Sb", 0.375, 0.875, 0.1307], ["Sb", 0.625, 0.125, 0.1307], ["Sb", 0.875, 0.375, 0.1307], ["Sb", 0.625, 0.625, 0.1307], ["Sb", 0.875, 0.875, 0.1307], ["In", 0.0077, 0.9942, 0.088], ["In", 0.2547, 0.2505, 0.087], ["In", 0.9987, 0.4961, 0.0863], ["In", 0.2487, 0.7523, 0.0875], ["In", 0.504, 0.0001, 0.0867], ["In", 0.7507, 0.2553, 0.0849], ["In", 0.4933, 0.5075, 0.0848], ["In", 0.7508, 0.747, 0.0872], ["Sb", 0.1344, 0.3803, 0.0409], ["Sb", 0.3815, 0.129, 0.043], ["Sb", 0.1418, 0.8863, 0.0429], ["Sb", 0.371, 0.6425, 0.0399], ["Sb", 0.6289, 0.395, 0.0389], ["Sb", 0.9057, 0.1392, 0.0458], ["Sb", 0.6375, 0.8808, 0.042], ["Sb", 0.876, 0.6248, 0.0433], ["In", 0.0759, 0.2104, 0.9975], ["In", 0.2707, 0.0078, 0.9928], ["In", 0.0226, 0.7424, 0.0056], ["In", 0.2054, 0.5492, 0.9989], ["In", 0.53, 0.2336, 0.0024], ["In", 0.8157, 0.9733, 0.009], ["In", 0.4647, 0.8165, 0.0007], ["In", 0.7423, 0.5334, 0.9915], ["N", 0.0915, 0.4803, 0.6945], ["La", 0.4003, 0.9471, 0.8984], ["O", 0.4909, 0.7268, 0.9557], ["La", 0.5929, 0.88, 0.7126], ["O", 0.5833, 0.1769, 0.826], ["N", 0.4034, 0.379, 0.7883], ["N", 0.6062, 0.1882, 0.9587], ["N", 0.8093, 0.0453, 0.9585], ["La", 0.8042, 0.0233, 0.4969], ["O", 0.7922, 0.2989, 0.5721], ["O", 0.3159, 0.1155, 0.6367], ["La", 0.3508, 0.3074, 0.5241], ["La", 0.3839, 0.0679, 0.6949], ["O", 0.9134, 0.8543, 0.9858], ["N", 0.0426, 0.7921, 0.5612], ["O", 0.3771, 0.3539, 0.461], ["O", 0.1394, 0.6837, 0.6434], ["La", 0.4174, 0.737, 0.4844], ["O", 0.0384, 0.0869, 0.896], ["La", 0.4356, 0.7929, 0.6296], ["O", 0.4622, 0.915, 0.4693], ["N", 0.0558, 0.6464, 0.4737], ["La", 0.8802, 0.2972, 0.5144], ["La", 0.2515, 0.5804, 0.6738], ["O", 0.9411, 0.43, 0.6094], ["La", 0.3204, 0.8152, 0.7346], ["O", 0.7805, 0.8996, 0.6184], ["La", 0.1111, 0.2656, 0.7996], ["N", 0.9522, 0.2657, 0.8277], ["O", 0.9893, 0.2735, 0.9556], ["La", 0.7827, 0.4983, 0.7795], ["N", 0.2072, 0.3054, 0.8645], ["La", 0.5429, 0.6046, 0.713], ["La", 0.0995, 0.4952, 0.5113], ["La", 0.361, 0.2457, 0.8309], ["N", 0.1567, 0.1001, 0.9681], ["La", 0.0143, 0.6592, 0.6018], ["La", 0.2122, 0.8368, 0.5489], ["N", 0.2969, 0.872, 0.6064], ["O", 0.3758, 0.5161, 0.7205], ["O", 0.852, 0.6646, 0.5703], ["O", 0.8421, 0.8989, 0.5351], ["La", 0.658, 0.2572, 0.6764], ["La", 0.132, 0.1014, 0.6223], ["N", 0.7081, 0.4264, 0.8318], ["La", 0.3007, 0.4577, 0.8932], ["O", 0.759, 0.6714, 0.479], ["O", 0.4993, 0.947, 0.666], ["O", 0.9389, 0.562, 0.8061], ["La", 0.7836, 0.2358, 0.9601], ["La", 0.5884, 0.6757, 0.9069], ["O", 0.4458, 0.3425, 0.8724], ["O", 0.731, 0.6306, 0.9488], ["O", 0.4687, 0.177, 0.5463], ["La", 0.296, 0.9868, 0.4689], ["O", 0.8674, 0.6546, 0.6544], ["La", 0.6109, 0.2844, 0.5634], ["N", 0.3191, 0.0782, 0.8669], ["O", 0.8826, 0.545, 0.7261], ["N", 0.8651, 0.8796, 0.4587], ["N", 0.5631, 0.2804, 0.6257], ["O", 0.6834, 0.0836, 0.5488], ["O", 0.6751, 0.6309, 0.753], ["O", 0.3363, 0.2673, 0.6902], ["O", 0.2544, 0.8391, 0.7962], ["La", 0.9014, 0.7445, 0.5137], ["O", 0.1423, 0.0047, 0.5624], ["O", 0.5446, 0.1807, 0.7194], ["O", 0.6323, 0.7209, 0.6764], ["N", 0.8352, 0.9072, 0.837], ["La", 0.1767, 0.8545, 0.6544], ["N", 0.6316, 0.086, 0.4648], ["O", 0.6839, 0.848, 0.9178], ["La", 0.157, 0.3157, 0.6954], ["O", 0.2402, 0.2344, 0.5743], ["O", 0.9436, 0.1266, 0.5042], ["O", 0.2596, 0.797, 0.8997], ["O", 0.763, 0.1173, 0.7706], ["O", 0.3276, 0.7518, 0.6771], ["La", 0.7394, 0.7167, 0.6195], ["O", 0.7855, 0.3354, 0.7629], ["La", 0.5808, 0.212, 0.8915], ["La", 0.8852, 0.2414, 0.6194], ["O", 0.6071, 0.5037, 0.8951], ["La", 0.36, 0.0314, 0.5841], ["La", 0.5621, 0.7543, 0.8007], ["O", 0.409, 0.6052, 0.6285], ["O", 0.2571, 0.4277, 0.6269], ["O", 0.4419, 0.9838, 0.7499], ["O", 0.0569, 0.3292, 0.5325], ["La", 0.4506, 0.3423, 0.7287], ["La", 0.8845, 0.2206, 0.7318], ["La", 0.9516, 0.2476, 0.8878], ["La", 0.5461, 0.5543, 0.5416], ["N", 0.3838, 0.919, 0.9679], ["O", 0.1403, 0.4456, 0.7874], ["O", 0.2729, 0.5101, 0.9503], ["La", 0.1096, 0.3672, 0.5939], ["N", 0.235, 0.9589, 0.707], ["La", 0.5888, 0.0886, 0.7731], ["O", 0.7681, 0.1179, 0.6475], ["La", 0.661, 0.019, 0.6057], ["La", 0.6246, 0.9969, 0.9519], ["N", 0.4518, 0.86, 0.8441], ["N", 0.027, 0.9627, 0.6388], ["La", 0.2037, 0.1606, 0.9026], ["N", 0.1883, 0.5826, 0.8654], ["La", 0.0852, 0.7134, 0.8985], ["O", 0.0311, 0.957, 0.7889], ["La", 0.5374, 0.4721, 0.8397], ["La", 0.721, 0.4868, 0.4722], ["La", 0.8084, 0.7051, 0.7157], ["O", 0.407, 0.6206, 0.8931], ["La", 0.9941, 0.0021, 0.9499], ["O", 0.9101, 0.6598, 0.8913], ["N", 0.6738, 0.443, 0.5271], ["La", 0.1093, 0.1538, 0.5286], ["O", 0.2409, 0.1737, 0.4822], ["La", 0.5382, 0.4781, 0.6301], ["N", 0.4527, 0.4211, 0.5705], ["N", 0.9028, 0.4764, 0.4941], ["O", 0.8233, 0.4266, 0.9614], ["La", 0.1104, 0.0526, 0.7426], ["La", 0.3692, 0.2838, 0.624], ["O", 0.2624, 0.454, 0.5271], ["La", 0.5339, 0.0322, 0.5195], ["O", 0.1169, 0.5428, 0.5709], ["La", 0.8333, 0.7741, 0.9332], ["O", 0.3397, 0.9908, 0.5246], ["O", 0.0028, 0.1569, 0.5834], ["N", 0.6583, 0.5631, 0.5976], ["O", 0.9701, 0.4294, 0.8981], ["La", 0.3075, 0.5492, 0.5775], ["La", 0.8533, 0.7186, 0.8339], ["La", 0.0825, 0.79, 0.7838], ["O", 0.0704, 0.2577, 0.6453], ["La", 0.0494, 0.5529, 0.749], ["N", 0.2575, 0.8169, 0.4831], ["O", 0.6492, 0.9151, 0.7772], ["La", 0.9947, 0.9557, 0.8528], ["O", 0.5797, 0.4273, 0.6926], ["La", 0.3273, 0.6905, 0.9421], ["La", 0.9927, 0.4543, 0.9555], ["N", 0.7677, 0.2684, 0.8983], ["N", 0.6752, 0.7223, 0.8477], ["O", 0.8373, 0.3163, 0.6765], ["O", 0.9332, 0.0445, 0.7234], ["O", 0.0422, 0.783, 0.8418], ["O", 0.7644, 0.3028, 0.4705], ["N", 0.0917, 0.6367, 0.9694], ["La", 0.054, 0.4813, 0.8445], ["La", 0.6625, 0.9171, 0.8591], ["O", 0.5195, 0.9482, 0.579], ["O", 0.774, 0.882, 0.7111], ["O", 0.9904, 0.8682, 0.9121], ["N", 0.0624, 0.2308, 0.739], ["O", 0.1877, 0.6728, 0.7442], ["La", 0.7704, 0.4615, 0.892], ["La", 0.8032, 0.4917, 0.5683], ["La", 0.3366, 0.9883, 0.8076], ["La", 0.8374, 0.9476, 0.7707], ["La", 0.3219, 0.7208, 0.8471], ["La", 0.7646, 0.2556, 0.8183], ["O", 0.2336, 0.1268, 0.7876], ["O", 0.4377, 0.6164, 0.8098], ["O", 0.9102, 0.7653, 0.7637], ["O", 0.3896, 0.686, 0.5402], ["La", 0.9641, 0.9457, 0.5778], ["O", 0.4906, 0.7564, 0.7389], ["La", 0.3096, 0.5232, 0.7792], ["N", 0.5681, 0.0347, 0.8982], ["La", 0.8713, 0.9772, 0.6699], ["La", 0.9213, 0.477, 0.6703], ["O", 0.516, 0.5689, 0.4775]]}, "definitions": "The barrier for holes is the channel's valence edge less the insulator's, and that for electrons is the insulator's conduction edge less the channel's. By our own rule, the glass's valence edge passes over one filled level for every 20 anions, which in oxides usually puts it 0.2 to 0.7 eV under the highest, and with nitrogen can put it further. Its conduction edge passes over up to as many empty levels that are spread over fewer than ten atoms.", "notes_on_the_results": {"caveats": ["The channel has next to no gap in this calculation, and any that the real one has would lower the barrier for electrons."]}, "run_times": ["r²SCAN and HSE06 on the channel's crystal in our DFT code (8 atoms): 59 s on 16 vCPUs (AMD EPYC).", "melt, quench and vibrations of the glass with PET-MAD, 6 runs (92 atoms): 809 to 1,671 s each on 4 vCPUs (AMD EPYC, Intel Xeon).", "r²SCAN relaxation of the glass in our DFT code, 6 runs (92 atoms): 412 to 1,314 s each on 16 vCPUs (AMD EPYC).", "levels of the glass in our DFT code, once with HSE06 and twice with dielectric-dependent PBE0, 6 runs (92 atoms): 327 to 481 s each on 16 vCPUs (AMD EPYC).", "melt and quench of the insulator on the channel with PET-MAD, 10 runs (262 atoms): 718 to 1,520 s each on 16 vCPUs (AMD EPYC, Intel Xeon).", "r²SCAN relaxation of the stack in our DFT code, 10 runs (262 atoms): 1,442 to 2,694 s each on 16 vCPUs (Intel Xeon)."]}